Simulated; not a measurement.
{"formula": "Cs2RbTaPo4", "space_group": "I-42m", "property": "refractive index and optical absorption", "method": {"name": "r²SCAN+rVV10 by independent particles, moved to HSE06's gap, without excitons, local fields, phonons or spin–orbit coupling", "program": "dft", "known_error": "In our tests on 54 crystals with direct gaps over 1.2 eV, it missed the refractive index measured below the gap by 3% on average, while Abbe numbers were about a quarter too high, and absorption near the edge was often only half the measured."}, "notes": ["If p, d or f levels of Po form a band edge, spin–orbit coupling mixes them, which can shrink the spread between polarisations.", "The onsets share the error of HSE06's gap. We have no test against measurement on compounds of Po or At, and in our tests on 56 of Tl, Pb or Bi, HSE06 without spin–orbit coupling missed the measured gap by 0.5 eV on average, and was usually too wide.", "Coordinates of k are in the reciprocal axes of the conventional cell.", "The remaining notes are on the crystal's structure and ground state.", "One compound that might be among its lowest competing phases, Ta₂₁Po₁₃ (structure by analogy, space group P6mm, with 136 atoms in its primitive cell), went uncalculated, so the energy above the hull may be too low.", "Nearly all the compounds of Po from which the hull is built are copies of like elements' compounds, so a missing competing phase is likelier than usual.", "Without spin–orbit coupling, the gap in r²SCAN+rVV10 of a compound of Pb, Bi or Po can be far wider than the real one, as it is in PbTe and Bi₂Te₃.", "With spin–orbit coupling a gap in r²SCAN+rVV10 is usually too narrow, so it needn't be nearer the real one than the gap without."], "caution": "Some of these results are doubtful; see the notes after them.", "values": {"refractive_index_at_long_wavelengths": 2.4, "electronic_permittivity": 5.77, "refractive_index_at_589_nm": 2.91, "refractive_index_at_589_nm_by_polarisation": {"across c": 2.9, "along c": 2.94}, "birefringence_at_long_wavelengths": 0.022, "birefringence_at_589_nm": 0.035, "abbe_number": null, "onset_of_direct_absorption_at_1_per_μm_eV": 1.83, "onset_above_band_gap_eV": 0.03, "onset_of_direct_absorption_at_10_per_μm_eV": 2.3, "direct_absorption_at_589_nm_per_μm": 6.5, "efficiency_of_an_ideal_solar_cell_0.5_μm_thick_by_direct_absorption_percent": 25.9}, "structure": {"cell": {"a": 9.248, "c": 8.839}, "sites": [["Cs", "4c", 0, 0.5, 0], ["Rb", "2a", 0, 0, 0], ["Ta", "2b", 0, 0, 0.5], ["Po", "8i", 0.1694, 0.1694, 0.3236]], "relaxed_in": "r²SCAN+rVV10", "starting_structure": "a guess, made by putting other elements into another crystal's structure, with its cell estimated from like compounds, by learned potentials and a fit to DFT's volumes"}, "ground_state": {"method": "r²SCAN+rVV10", "program": "dft", "energy_above_hull_meV_per_atom": 23, "magnetic_order": "none"}, "notes_on_the_results": {"notes": ["Every transition is moved up by 0.39 eV, which makes the least direct gap 1.81 eV, as in HSE06. That is also its band gap.", "The transition across r²SCAN+rVV10's least direct gap, at the zone-boundary point k = (1, 0, 0), is allowed: its Kane energy 2|p|²/m is 1.15 eV, as a mean over polarisations (1.7 across c and 0.00 along c). That is summed over the 2 transitions within about 0.03 eV of the lowest.", "Some polarisation reaches 1 per μm at 1.82 eV, and at 1.96 eV all of them do, a spread of 0.15 eV. By axis, it is first reached at 1.82 eV across c and 1.96 eV along c.", "Up to 9 eV, the mean ε₂, smoothed by 0.1 eV, has peaks of 6.9 at 3.4 eV, 6.2 at 4.0 eV, 3.1 at 4.7 eV and 9.8 at 6.0 eV.", "Light of 589 nm lies above the direct gap, so the index there is the real part of a complex one, which we haven't tested and which can change fast with the wavelength. The mean index rises by 0.1115 from 656 to 486 nm, for an Abbe number of 17.2, which doesn't count, since the crystal absorbs at or near those wavelengths.", "Sunlight (AM1.5G) offers 19.5 mA/cm² above the band gap of 1.81 eV, of which a film 500 nm thick on a mirror, with no reflection at its front, absorbs 18.6. With only the radiative loss of a perfect absorber with that gap, a film's efficiency would be 25.9%.", "Spin–orbit coupling, which is left out, narrows the least direct gap by 0.49 eV, and may move the onsets by as much. The absorption at 589 nm could then be much stronger. A solar cell's efficiency could be far from this one."]}, "run_times": {"this_property": ["HSE06 single point with band energies (8 atoms, 45 k-points, bands at 3 k-points): 27 s on 16 vCPUs (AMD EPYC).", "r²SCAN+rVV10 single point with independent-particle optics, 2 runs (8 atoms, 45 k-points): 42 s (1 k-point for the optics, 21 empty bands) and 4.8 min (67 empty bands, k·p interpolation between the k-points) on 4 vCPUs (Intel Xeon).", "Together these used 29 vCPU-minutes."]}}